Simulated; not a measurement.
{"formula": "YFe2Br8", "space_group": "Cm", "property": "band gap", "method": {"name": "HSE06, without phonons or spin–orbit coupling", "program": "dft", "known_error": "In our tests on 44 magnetic insulators of 3d metals, HSE06 missed the measured gap, mostly an edge of absorption, by 0.7 eV on average, and was usually too wide."}, "notes": ["Whether the gap is direct is judged in the zone of the magnetic cell, which is twice as large as the crystal's primitive cell and folds its bands.", "The remaining notes are on the crystal's structure and ground state.", "r²SCAN+U+rVV10 can choose the wrong magnetic order, or give one to a crystal that really has none.", "With a U, an order of the d orbitals can distort a crystal far more than it really does."], "structure": {"cell": {"a": 13.752, "b": 7.873, "c": 6.467, "beta": 92.94}, "sites": [["Y", "2a", 0, 0, 0], ["Fe", "2a", 0.1755, 0, 0.6439], ["Fe", "2a", 0.815, 0, 0.3948], ["Br", "2a", 0.1654, 0, 0.2591], ["Br", "2a", 0.3377, 0, 0.77], ["Br", "2a", 0.6564, 0, 0.2707], ["Br", "2a", 0.8158, 0, 0.7635], ["Br", "4b", 0.0747, 0.2464, 0.76], ["Br", "4b", 0.4039, 0.2649, 0.2635]], "relaxed_in": "r²SCAN+U+rVV10 (U = 2.5 eV on Fe)", "starting_structure": "a calculated one from the Alexandria database"}, "values": {"band_gap_eV": 1.7, "gap_type": "direct", "least_direct_gap_eV": 1.7, "sizes_of_the_largest_moments_within_atomic_spheres_μB": {"Fe": 3.89, "Br": 0.2}}, "ground_state": {"method": "r²SCAN+U+rVV10", "program": "dft", "energy_above_hull_meV_per_atom": 88, "band_gap_eV": 1.19, "magnetic_order": "antiferromagnetic"}, "notes_on_the_results": {"notes": ["The remaining notes are on the crystal's structure and ground state.", "The crystal's relaxation began in space group C2/m with 11 atoms in the primitive cell, and didn't keep that symmetry."]}, "run_times": {"this_property": ["HSE06 single point with band energies (22 atoms, 18 k-points, bands at 6 k-points, spin-polarised): 91 s on 32 vCPUs (Intel Xeon)."]}}